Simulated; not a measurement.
{"formula": "Mg2CdTe3", "space_group": "Cc", "property": "lattice thermal conductivity", "of": {"temperature_K": 300}, "method": {"name": "the phonons' Boltzmann equation with three-phonon, four-phonon and isotope scattering, and wave-like tunnelling between branches, on forces from r²SCAN+rVV10", "program": "The DFT code, phono3py 4.13 and FourPhonon 1.3, with our own scripts for the force constants", "known_error": "In our test of r²SCAN near 300 K on 44 crystals that are bonded in three dimensions, it lay typically 13% above single crystals' measured values and 50% above polycrystals', and one in ten was off by a factor of 2."}, "notes": ["Mg and Cd are ordered here on sites with like surroundings, over which a real sample may mix them at random. The conductivity is the ordered model's. Scattering by disorder is left out, so the disordered alloy's may be several times lower, above all where it mixes unlike masses.", "The conductivity is a mean over directions, for the perfect lattice as it is at 0 K, whether or not that survives to this temperature.", "The force constants were fitted to the forces in 142 randomly displaced supercells, with Born charges found by perturbation theory with r²SCAN.", "The strongest bonds set the cubic forces' share, which says little of a loosely held atom.", "The carriers' medians are weighted by the heat that each mode carries, and that of the free path needn't be the product of the other two. These medians follow whichever modes still carry the heat, so more scattering can raise them.", "Branches are counted from the lowest at each wavevector.", "The phonons' mesh has 810 wavevectors, and a listed mode's share of the heat is that of all its equivalent wavevectors together. The modes nearest Γ also stand for the longer waves that the mesh misses, so their shares, and those of the lowest frequencies, depend on the mesh. The four-phonon rates are sampled at random, so the lifetime and share of a mode that is scattered mostly that way can be far off.", "Tunnelling between branches is in the conductivity, and is left out of the shares of the heat and of the medians.", "The grains' walls are taken to scatter every phonon. The values by axis within one grain have the bulk crystal's tunnelling.", "This cell is nearly made up of copies of a smaller one, whose branches it folds together, so tunnelling's share isn't settled. In our test, on structures that a learned potential relaxed and with its forces, practically pure MgO, Si and AlN in cells of 16 to 64 atoms got 11 to 25% less conductivity than in their own cells, and up to 22% of it counted as tunnelling, against under 1%.", "An element's sites are numbered in the order in which the structure lists them.", "Wavevectors q are in the reciprocal axes of the conventional cell. After ≡ comes the shortest equivalent one.", "The values leave out spin–orbit coupling.", "The remaining notes are on the crystal's structure and ground state.", "The gap in r²SCAN+rVV10 is typically 20 to 30% too narrow, by our tests.", "With spin–orbit coupling a gap in r²SCAN+rVV10 is usually too narrow, so it needn't be nearer the real one than the gap without."], "values": {"conductivity_W_per_m_K": 4.5, "conductivity_by_axis_W_per_m_K": {"a": 4.6, "b": 4.3, "c": 4.7}, "principal_conductivities_W_per_m_K": [4.3, 4.3, 4.8], "isotopically_pure_conductivity_W_per_m_K": 4.6, "conductivity_in_100_nm_grains_W_per_m_K": 2.0, "conductivity_by_axis_within_one_100_nm_grain_W_per_m_K": {"a": 2.0, "b": 1.8, "c": 2.1}, "frequency_below_which_heat_is_carried_in_100_nm_grains_cm-1": {"50%": 34, "90%": 82}, "percent_of_heat_by_the_lowest_three_branches_in_100_nm_grains": 53, "lattice_thermal_diffusivity_mm2_per_s": 3.8, "isochoric_heat_capacity_MJ_per_m3_K": 1.17, "heat_carriers": {"median_free_path_nm": 160, "median_speed_km_per_s": 1.8, "median_lifetime_ps": 90, "percent_of_heat_capacity_that_carries_half_the_heat": 0.53}, "frequency_below_which_heat_is_carried_cm-1": {"50%": 22, "90%": 63}, "percent_of_heat_by_frequency_cm-1": {"0 to 20": 41, "20 to 30": 29, "30 to 40": 10, "40 to 50": 4, "50 to 60": 5, "60 to 70": 4, "70 to 80": 2, "80 to 90": 2, "over 90": 3}, "percent_of_heat_by_branch": {"1": 28, "2": 30, "3": 19, "4": 3, "5": 2, "6": 1, "7 to 36": 18}, "modes_that_carry_the_most_heat": [{"branch": 3, "at": "q = (0, 1/5, 0)", "equivalent_wavevectors": 2, "frequency_cm-1": 18, "speed_km_per_s": 3.6, "lifetime_ps": 240, "percent_of_heat": 3.3}, {"branch": 3, "at": "q = (1/9, 0, 0)", "equivalent_wavevectors": 2, "frequency_cm-1": 20, "speed_km_per_s": 3.9, "lifetime_ps": 170, "percent_of_heat": 2.7}, {"branch": 2, "at": "q = (0, 1/5, 1/9)", "equivalent_wavevectors": 4, "frequency_cm-1": 14, "speed_km_per_s": 2.1, "lifetime_ps": 320, "percent_of_heat": 2.6}, {"branch": 3, "at": "q = (1/9, 1/5, 0)", "equivalent_wavevectors": 4, "frequency_cm-1": 24, "speed_km_per_s": 3.4, "lifetime_ps": 120, "percent_of_heat": 2.4}, {"branch": 2, "at": "q = (0, 1/5, 0)", "equivalent_wavevectors": 2, "frequency_cm-1": 11, "speed_km_per_s": 2.2, "lifetime_ps": 440, "percent_of_heat": 2.4}, {"branch": 3, "at": "q = (0, 1/5, 1/9)", "equivalent_wavevectors": 4, "frequency_cm-1": 24, "speed_km_per_s": 3.4, "lifetime_ps": 110, "percent_of_heat": 2.2}, {"branch": 3, "at": "q = (0, 0, 1/9)", "equivalent_wavevectors": 2, "frequency_cm-1": 19, "speed_km_per_s": 3.8, "lifetime_ps": 150, "percent_of_heat": 2.1}, {"branch": 2, "at": "q = (1/9, 0, −1/9)", "equivalent_wavevectors": 2, "frequency_cm-1": 12, "speed_km_per_s": 2.0, "lifetime_ps": 520, "percent_of_heat": 2.1}], "heat_capacity_weighted_anharmonic_linewidth_percent_of_frequency": 1.2, "cubic_forces_at_classical_thermal_displacements_percent_of_harmonic": 23, "four_phonon_percent_of_heat_carrying_phonons_scattering": 18, "tunnelling_percent_of_conductivity": null}, "structure": {"cell": {"a": 7.914, "b": 13.713, "c": 7.921, "beta": 109.45}, "sites": [["Mg", "4a", 0, 0.0831, 0], ["Mg", "4a", 0.0017, 0.2495, 0.5001], ["Cd", "4a", 0.0016, 0.4161, 1.0007], ["Te", "4a", 0.3733, 0.0853, 0.122], ["Te", "4a", 0.3748, 0.2524, 0.6272], ["Te", "4a", 0.3806, 0.4166, 0.1272]], "relaxed_in": "r²SCAN+rVV10", "starting_structure": "a calculated one from the Alexandria database"}, "ground_state": {"method": "r²SCAN+rVV10", "program": "dft", "energy_above_hull_meV_per_atom": 2, "magnetic_order": "none"}, "notes_on_the_results": {"notes": ["The direction of the lowest principal value lies along b.", "The conductivity would be 26% higher without four-phonon scattering, and unchanged in the relaxation-time approximation.", "Our own correction for the longest sound waves, which phono3py's mesh samples poorly, gives 15% of the conductivity.", "Tunnelling isn't calculated again for the mean values without four-phonon scattering, with one isotope of each element and in grains, but is held at 0.09 W/(m K).", "By the fitted force constants, the lowest optical mode at Γ is 33 cm⁻¹, moving the atoms mostly along a, with 59% of its kinetic energy on Te (30% on Te3 and 17% on Te2) and 35% on Cd; and the lowest mode of the waves that double the cell, at the zone-boundary point q = (1, 0, 0) ≡ (0, 1, 0), is 27 cm⁻¹, with 57% of its kinetic energy on Te (37% on Te1 and 18% on Te3) and 40% on Cd. Under 40 cm⁻¹ the fit can be off by tens of cm⁻¹, and can hide a weak instability.", "A separate calculation of its harmonic spectrum, by frozen waves, found no imaginary mode at its own wavevectors."]}, "run_times": {"this_property": ["Drawing of randomly displaced supercells: 2 s on 4 vCPUs (AMD EPYC).", "r²SCAN+rVV10 single point, 94 runs: from 13 s (36 atoms, 4 k-points) to 3.6 min (60 atoms, 12 k-points) on 4 vCPUs, summing to 88 min.", "r²SCAN+rVV10 single point, 45 runs: from 7 s (36 atoms, 4 k-points) to 79 s (60 atoms, 4 k-points) on 16 vCPUs, summing to 14 min.", "r²SCAN+rVV10 single point, 7 runs (2×2×2 k-mesh): from 3 s (48 atoms) to 3 s (60 atoms) on one H100 GPU, summing to 22 s.", "r²SCAN DFPT permittivity and Born charges with their ground state (12 atoms, 36 k-points, further k-points of its own for the field's response): 88 s on 16 vCPUs (AMD EPYC).", "phono3py and FourPhonon, phonon Boltzmann transport with three-phonon scattering and randomly sampled four-phonon processes, after a fit of force constants to given forces (12 atoms, 810 three-phonon q-points): 7.8 min on 16 vCPUs (Intel Xeon).", "Together these used 12 vCPU-hours and 22 s of an H100."]}}